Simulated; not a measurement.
{"formula": "PtAg5Au4", "space_group": "P4/mmm", "property": "plasma frequency and Fermi velocity", "method": {"name": "r²SCAN", "program": "The DFT code and BoltzTraP2 26.3.1", "known_error": "In our tests on 28 metals, its plasma frequencies missed the measured ones by 13% in the median and were mostly too high, most of all in the magnets Fe and FeSn, at 1.7 and 2.6 times the measured."}, "notes": ["BoltzTraP2 interpolated the bands from 306 irreducible k-points. The sums over the Fermi surface are at 300 K, without spin–orbit coupling. The plasma frequency is Drude's, unscreened. All electrons are taken to have one mean free path λ, which isn't calculated. Correlations that make electrons heavier are left out."], "structure": {"cell": {"a": 2.859, "c": 20.917}, "sites": [["Pt", "1a", 0, 0, 0], ["Ag", "1d", 0.5, 0.5, 0.5], ["Ag", "2h", 0.5, 0.5, 0.0958], ["Ag", "2h", 0.5, 0.5, 0.2977], ["Au", "2g", 0, 0, 0.1967], ["Au", "2g", 0, 0, 0.3989]], "relaxed_in": "r²SCAN", "starting_structure": "a calculated one from the Alexandria database"}, "values": {"plasma_frequency_eV": 7.46, "rms_fermi_velocity_1e5_m_per_s": 11.3, "resistivity_times_mean_free_path_1e-16_ohm_m2": 10.5, "lowest_plasma_frequency_eV": 6.25, "highest_plasma_frequency_eV": 7.99, "resistivity_times_mean_free_path_along_best_axis_1e-16_ohm_m2": 8.91, "resistivity_times_mean_free_path_along_worst_axis_1e-16_ohm_m2": 16.4}, "ground_state": {"method": "r²SCAN", "program": "dft", "energy_above_hull_meV_per_atom": 16, "magnetic_order": "none"}, "notes_on_the_results": {"notes": ["The plasma frequency is 7.99 eV in the ab plane and 6.25 along c, with a root mean square of 7.46. On their own k-mesh, these sums have 0.29 states per eV and atom at the Fermi level.", "The resistivity times λ is 8.91 × 10⁻¹⁶ Ω m² in the ab plane and 16.4 along c, with a harmonic mean of 10.5."]}, "run_times": {"this_property": ["r²SCAN single point with band energies (10 atoms, 256 k-points, bands at 70 k-points): 25 s on 4 vCPUs (AMD EPYC).", "r²SCAN single point with band energies, 4 runs (10 atoms, 256 k-points): from 14 s (bands at 135 k-points) to 23 s (bands at 320 k-points) on 16 vCPUs (AMD EPYC), summing to 75 s.", "BoltzTraP2, band interpolation and Boltzmann transport, 3 runs (10 atoms, 10 bands): from 15 s (70 irreducible k-points) to 21 s (306 irreducible k-points) on 4 vCPUs (AMD EPYC), summing to 57 s.", "Together these used 25 vCPU-minutes."]}}